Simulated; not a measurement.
{"formula": "La3YSn12", "space_group": "P4/mmm", "property": "plasma frequency and Fermi velocity", "method": {"name": "r²SCAN", "program": "The DFT code and BoltzTraP2 26.3.1", "known_error": "In our tests on 28 metals, its plasma frequencies missed the measured ones by 13% in the median and were mostly too high, most of all in the magnets Fe and FeSn, at 1.7 and 2.6 times the measured."}, "notes": ["BoltzTraP2 interpolated the bands from 5860 irreducible k-points. The sums over the Fermi surface are at 300 K, without spin–orbit coupling. The plasma frequency is Drude's, unscreened. All electrons are taken to have one mean free path λ, which isn't calculated. Correlations that make electrons heavier are left out.", "The remaining notes are on the crystal's structure and ground state.", "r²SCAN puts grey tin, the reference for Sn, about 0.1 eV per atom too far below white tin, the metal (against the real difference in Mehl et al., arXiv:2010.07168). So a metal's formation energy can be about 0.1 eV too high for each Sn atom, as our fit to measured intermetallics also finds, with a wide scatter. That changes its energy above the hull only where elemental Sn is a competing phase."], "structure": {"cell": {"a": 4.79, "c": 18.964}, "sites": [["La", "1a", 0, 0, 0], ["La", "2g", 0, 0, 0.2525], ["Y", "1b", 0, 0, 0.5], ["Sn", "1c", 0.5, 0.5, 0], ["Sn", "1d", 0.5, 0.5, 0.5], ["Sn", "2h", 0.5, 0.5, 0.2525], ["Sn", "4i", 0, 0.5, 0.1265], ["Sn", "4i", 0, 0.5, 0.3798]], "relaxed_in": "r²SCAN", "starting_structure": "a calculated one from the Alexandria database"}, "values": {"plasma_frequency_eV": 6.42, "rms_fermi_velocity_1e5_m_per_s": 8.5, "resistivity_times_mean_free_path_1e-16_ohm_m2": 11.2}, "ground_state": {"method": "r²SCAN", "program": "dft", "energy_above_hull_meV_per_atom": 20, "magnetic_order": "none"}, "notes_on_the_results": {"notes": ["On their own k-mesh, these sums have 0.59 states per eV and atom at the Fermi level.", "The resistivity times λ is 11.2 × 10⁻¹⁶ Ω m² in the ab plane and 11.1 along c, with a harmonic mean of 11.2."]}, "run_times": {"this_property": ["r²SCAN single point with band energies, 17 runs (16 atoms, 128 k-points): from 10 s (bands at 30 k-points) to 3.2 min (bands at 1,105 k-points) on 16 vCPUs (AMD EPYC), summing to 25 min.", "BoltzTraP2, band interpolation and Boltzmann transport, 6 runs (16 atoms): from 5 s (10 bands, 30 irreducible k-points) to 39 s (11 bands, 2,210 irreducible k-points) on 4 vCPUs (AMD EPYC), summing to 77 s.", "BoltzTraP2, band interpolation and Boltzmann transport (16 atoms, 11 bands, 5,860 irreducible k-points): 3.0 min on 32 vCPUs (AMD EPYC).", "Together these used 8.4 vCPU-hours."]}}